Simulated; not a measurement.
{"formula": "NaHF2", "space_group": "Pnnm", "property": "electronic permittivity and Born charges", "method": {"name": "HSE06 perturbation theory, with the ions held, on the structure from r²SCAN", "program": "dft", "known_error": "In our tests of HSE06 on 19 crystals without moments, the electronic permittivity was typically 2% from the measured one, and at worst 35% too low, but no tested crystal was molecular or hydrogen-bonded."}, "notes": ["The indices and the reflectance, at normal incidence, hold well below the gap and above the vibrations, and the polarisability is by Clausius and Mossotti's relation. A single permittivity is a mean over directions, and the single index and the reflectance follow from the mean electronic permittivity. The principal indices are listed lowest first, and the birefringence is their spread.", "Tensors have x along a and y in the plane of a and b, and a Born tensor is that of the atom at its site's listed position, with a row for each direction of the field.", "The structure's stability wasn't tested in HSE06.", "The remaining notes are on the crystal's structure and ground state.", "The gap of a halide in r²SCAN is typically 25 to 35% too narrow, by our tests."], "values": {"electronic_permittivity": 1.71, "refractive_index": 1.31, "principal_refractive_indices": [1.28, 1.307, 1.333], "birefringence": 0.053, "reflectance_below_the_gap": 0.018, "electronic_polarisability_Å3_per_formula_unit": 1.98, "electronic_permittivity_tensor": [[1.78, 0, 0], [0, 1.71, 0], [0, 0, 1.64]], "born_charges_e": [{"site": "Na", "mean": 1.04, "tensor": [[1.04, -0.06, 0], [0.04, 1.04, 0], [0, 0, 1.03]]}, {"site": "H", "mean": 0.91, "tensor": [[1.46, -0.73, 0], [-0.74, 0.9, 0], [0, 0, 0.36]]}, {"site": "F", "mean": -0.97, "tensor": [[-1.25, 0.33, 0], [0.35, -0.97, 0], [0, 0, -0.7]]}]}, "measured": ["Measured on NaHF2 (R-3m): refractive index 1.26 (at 589 nm, middle principal value).", "Measured on NaHF2 (R-3m): refractive index 1.33 (single crystal, at 589 nm, along c)."], "structure": {"cell": {"a": 4.689, "b": 5.495, "c": 3.378}, "sites": [["Na", "2a", 0, 0, 0], ["H", "2c", 0, 0.5, 0], ["F", "4g", 0.1989, 0.3819, 0]], "relaxed_in": "r²SCAN", "starting_structure": "a calculated one from the Materials Cloud three-dimensional crystals database, as copied in the data set Massive Atomic Diversity"}, "ground_state": {"method": "r²SCAN", "program": "dft", "energy_above_hull_meV_per_atom": 0, "magnetic_order": "none"}, "run_times": {"this_property": ["HSE06 single point (8 atoms, 45 k-points): 13 s on 16 vCPUs (Intel Xeon).", "HSE06 DFPT permittivity and Born charges with their ground state (8 atoms, 45 k-points, further k-points of its own for the field's response): 22 s on 16 vCPUs (Intel Xeon).", "Together these used 9.3 vCPU-minutes."]}}